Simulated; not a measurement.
{"material": "PtAl₂ on Si(110)", "family": "metallic compounds on silicon and germanium", "design": {"semiconductor": "Si", "face": "(110)", "contact": "PtAl2"}, "name": "PtAl₂ on Si(110)", "semiconductor": "Si", "semiconductor_face": "(110)", "contact": "PtAl2", "contact_structure": "relaxed from COD 9009032", "contact_space_group": "Fm-3m", "spin": "none, so any magnetic order is left out", "terminating_element": null, "segregated_element": null, "method": "Periodic cells of alternating semiconductor and contact, each with two interfaces and its own orientation of the contact, which takes the strain. The learned potential PET-MAD chose each cell's endings and arrangement. Our DFT code then relaxed all but the semiconductor's middle in r²SCAN (PAW, 480 eV). A barrier joins r²SCAN's Fermi level to the bulk's HSE06 band edges through the electrostatic potential in that middle, with spin–orbit coupling in the valence edge. It and the interface energy are means of the cell's two interfaces. The interface energy is against the bulk semiconductor and the strained contact, whose strain energy is the learned potential's, at the chemical potentials given, and against the pure element for any added atoms. A relaxation has settled once its forces are under 0.12 eV/Å and the next step promises under 0.03 eV, or once they are under 0.35 eV/Å and two steps have gained under 0.03 eV.", "check_against_measurements": {"summary": "This method failed its comparison with measurements on such contacts. Against published barriers of 12 compound contacts on Si and Ge, half of them sputtered nitrides and most with one reading, it was 0.30 eV off (root mean square). The difference between two contacts was 0.36 eV off, which is worse than the 0.26 eV of predicting none, and had the right sign in only 7 of 18 pairs that differ by 0.2 eV or more. Three of the nitrides, including the worst miss, had an amorphous layer at the interface, which the calculation lacks, but it fails without them too. SiGe and interface energies are unchecked. So these values are this method's, and aren't known to be a real contact's.", "properties": {}}, "notes": ["every interface is clean and at 0 K; the search lets the outer 3 to 4 Å of each crystal mix, which for a reactive metal can take up most or all of the contact, as that may be only 11 Å thick", "the search is short and can miss the lowest arrangement, and the barriers have no image lowering or band bending", "the k-mesh is shifted to leave out the zone's centre, so states at a band's very edge aren't sampled; a negative barrier means that the Fermi level lies in the band, and its size is rough", "VASP supplied the band edges' small steps from the k-mesh to the true extrema, and the spin–orbit shift"], "electron_barrier_eV": 0.71, "hole_barrier_eV": 0.41, "hse06_band_gap_eV": 1.12, "interface_energy_J_per_m2": 0.94, "values_are": "means over the cells", "cells_without_a_result": 0, "barrier_standard_error_eV": 0.1, "barrier_standard_error_is": "from the 0.14 eV by which such a contact's cells usually scatter", "chemical_potentials_against_the_elements_eV": {"Si": 0.0, "Pt": -1.45, "Al": -0.73}, "cells": [{"contact_face": "(100)", "contact_strains_percent": [3.0, -2.9], "area_angstrom2": 104.6, "formula": "Al48Pt30Si127", "electron_barrier_eV": 0.69, "hole_barrier_eV": 0.43, "interface_energy_J_per_m2": 0.9, "rough_electron_barriers_at_the_semiconductors_upper_and_lower_faces_from_the_field_in_its_middle_eV": [0.78, 0.61], "k_mesh": [4, 2, 1], "largest_force_eV_per_angstrom": 0.063, "relaxation_settled": true, "thickest_mixed_layer_angstrom": 0.0, "contact_atoms": 78, "contact_atoms_over_3.6_angstrom_from_the_semiconductors": 43, "structure_from_the_learned_potential": {"lattice_angstrom": [[-7.693, 5.44, 0.0], [-3.846, -10.879, 0.0], [-1.955, -3.515, 37.044]], "species": ["Pt", "Pt", "Pt", "Pt", "Pt", "Pt", "Al", "Al", "Al", "Al", "Al", "Al", "Al", "Al", "Al", "Al", "Al", "Al", "Pt", "Pt", "Pt", "Pt", "Pt", "Pt", "Si", "Si", "Si", "Si", "Si", "Si", "Si", "Si", "Si", "Si", "Si", "Si", "Si", "Si", "Si", "Si", "Si", "Si", "Si", "Si", "Si", "Si", "Si", "Si", "Si", "Si", "Si", "Si", "Si", "Si", "Si", "Si", "Si", "Si", "Si", "Si", "Si", "Si", "Si", "Si", "Si", "Si", "Si", "Si", "Si", "Si", "Si", "Si", "Si", "Si", "Si", "Si", "Si", "Si", "Si", "Si", "Si", "Si", "Si", "Si", "Si", "Si", "Si", "Si", "Si", "Si", "Si", "Si", "Si", "Si", "Si", "Si", "Si", "Si", "Si", "Si", "Si", "Si", "Si", "Si", "Si", "Si", "Si", "Si", "Si", "Si", "Si", "Si", "Si", "Si", "Si", "Si", "Si", "Si", "Si", "Si", "Si", "Si", "Si", "Si", "Si", "Si", "Si", "Si", "Si", "Si", "Si", "Si", "Si", "Si", "Si", "Si", "Si", "Si", "Si", "Si", "Si", "Si", "Si", "Si", "Si", "Si", "Si", "Si", "Si", "Si", "Si", "Pt", "Pt", "Pt", "Pt", "Pt", "Pt", "Al", "Al", "Al", "Al", "Al", "Al", "Al", "Al", "Al", "Al", "Al", "Al", "Pt", "Pt", "Pt", "Pt", "Pt", "Pt", "Al", "Al", "Al", "Al", "Al", "Al", "Al", "Al", "Al", "Al", "Al", "Al", "Pt", "Pt", "Pt", "Pt", "Pt", "Pt", "Al", "Al", "Al", "Al", "Al", "Al", "Al", "Al", "Al", "Al", "Al", "Al"], "cartesian_positions_angstrom": [[-2.879, -2.147, -15.68], [-8.641, -0.396, -15.642], [-4.798, 1.509, -15.596], [-6.716, -4.004, -15.57], [-10.528, -5.733, -15.514], [-4.785, -7.62, -15.484], [-0.999, -1.203, -14.277], [-4.803, -3.045, -14.288], [-1.894, -4.004, -14.214], [-8.523, -4.909, -14.157], [-6.762, 0.591, -14.134], [-3.842, -0.297, -14.148], [-5.722, 3.282, -14.097], [-2.795, -6.728, -14.089], [-7.731, -2.18, -14.1], [-6.791, -8.462, -14.052], [-5.809, -5.831, -13.882], [-3.731, -9.374, -13.838], [-3.804, -4.802, -12.794], [-5.753, -1.27, -12.732], [-7.812, 2.471, -12.728], [-1.91, 0.532, -12.704], [-7.74, -6.724, -12.212], [-9.545, -2.825, -12.155], [-9.587, -5.208, -11.916], [-7.814, 4.64, -11.616], [-2.309, -3.149, -11.622], [-3.508, -1.045, -11.592], [-5.83, -8.136, -11.554], [-3.784, -6.903, -11.537], [-4.92, -3.124, -11.537], [-7.75, -1.453, -11.513], [-5.811, 2.872, -11.479], [-7.661, -5.524, -9.931], [-9.557, -3.944, -9.792], [-7.686, -0.012, -9.645], [-5.78, 1.388, -9.639], [-5.696, -4.186, -9.615], [-3.812, 0.076, -9.567], [-1.962, -4.168, -9.556], [-3.815, -5.618, -9.54], [-5.806, -9.369, -9.535], [-3.877, -10.712, -9.501], [-7.71, -6.736, -7.819], [-5.758, -2.758, -7.717], [-9.565, -2.721, -7.73], [-1.916, -2.71, -7.699], [-5.77, 2.749, -7.712], [-7.652, -1.36, -7.706], [-7.692, 4.109, -7.686], [-3.853, -1.367, -7.7], [-5.806, -8.094, -7.605], [-3.825, -6.865, -7.596], [-5.766, -4.089, -5.773], [-5.763, 1.378, -5.782], [-1.906, -4.069, -5.771], [-5.794, -9.526, -5.751], [-9.599, -4.083, -5.793], [-3.862, -0.01, -5.769], [-7.695, -5.449, -5.813], [-0.003, 0.014, -5.759], [-3.825, -5.43, -5.748], [-7.678, 0.003, -5.775], [-3.846, -1.36, -3.846], [-7.693, -6.8, -3.846], [-7.693, 4.08, -3.846], [-3.846, -6.8, -3.846], [-7.693, -1.36, -3.846], [-5.77, -8.159, -3.846], [-5.77, -2.72, -3.846], [-9.616, -2.72, -3.846], [-1.923, -2.72, -3.846], [-5.77, 2.72, -3.846], [-5.77, -9.519, -1.923], [-5.77, -4.08, -1.923], [-9.616, -4.08, -1.923], [-1.923, -4.08, -1.923], [-5.77, 1.36, -1.923], [-3.846, -5.44, -1.923], [-3.846, 0.0, -1.923], [-7.693, 0.0, -1.923], [0.0, 0.0, -1.923], [-7.693, -5.44, -1.923], [-3.846, -6.8, 0.0], [-3.846, -1.36, 0.0], [-7.693, -1.36, 0.0], [-7.693, 4.08, 0.0], [-7.693, -6.8, 0.0], [-1.923, -2.72, 0.0], [-5.77, -8.159, 0.0], [-5.77, 2.72, 0.0], [-9.616, -2.72, 0.0], [-5.77, -2.72, 0.0], [-1.923, -4.08, 1.923], [-5.77, -9.519, 1.923], [-5.77, 1.36, 1.923], [-9.616, -4.08, 1.923], [-5.77, -4.08, 1.923], [0.0, 0.0, 1.923], [-3.846, -5.44, 1.923], [-7.693, -5.44, 1.923], [-7.693, 0.0, 1.923], [-3.846, 0.0, 1.923], [-7.693, 4.08, 3.846], [-3.846, -6.8, 3.846], [-7.693, -6.8, 3.846], [-7.693, -1.36, 3.846], [-3.846, -1.36, 3.846], [-9.616, -2.72, 3.846], [-1.923, -2.72, 3.846], [-5.77, -2.72, 3.846], [-5.77, 2.72, 3.846], [-5.77, -8.159, 3.846], [-9.617, -4.103, 5.764], [-1.932, -4.064, 5.786], [-5.751, -4.079, 5.755], [-5.801, 1.356, 5.75], [-5.763, -9.512, 5.818], [-7.717, -0.005, 5.757], [-0.016, -0.011, 5.818], [-3.854, 0.019, 5.765], [-7.669, -5.439, 5.75], [-3.844, -5.459, 5.787], [-7.661, -6.892, 7.588], [-5.815, 2.806, 7.587], [-7.711, -1.381, 7.665], [-3.857, -6.862, 7.701], [-5.764, -2.709, 7.667], [-1.926, -2.667, 7.704], [-3.853, -1.319, 7.701], [-9.622, -2.771, 7.701], [-7.713, 4.178, 7.85], [-5.763, -8.266, 7.85], [-7.66, 0.121, 9.474], [-5.82, -4.214, 9.476], [-5.781, 1.526, 9.506], [-7.701, -5.618, 9.511], [-3.839, -5.479, 9.603], [-1.951, -4.059, 9.604], [-3.9, 0.097, 9.601], [-9.586, -4.191, 9.602], [-7.719, 5.355, 10.02], [-5.762, -9.456, 10.016], [-4.757, -1.047, 11.457], [-8.731, -3.041, 11.452], [-1.872, -2.601, 11.459], [-3.91, -6.946, 11.453], [-7.378, -0.945, 11.51], [-6.098, -3.145, 11.511], [-5.848, 2.789, 11.51], [-7.628, -6.891, 11.51], [-5.711, -8.229, 12.185], [-7.765, 4.124, 12.19], [-9.603, -1.206, 12.694], [-3.872, -2.879, 12.698], [-7.626, -4.728, 12.726], [-5.856, 0.639, 12.738], [-0.967, 0.669, 13.674], [-9.707, -5.741, 13.759], [-3.76, 1.636, 13.761], [-1.846, -1.995, 14.049], [-3.941, -7.539, 14.04], [-6.658, -6.633, 14.06], [-2.89, -4.762, 14.107], [-6.826, 2.539, 14.07], [-5.725, -3.892, 14.152], [-7.757, -0.2, 14.161], [-8.65, -2.987, 14.211], [-4.828, -1.103, 14.221], [-2.866, -0.164, 15.438], [-10.617, -3.935, 15.423], [-4.815, 3.382, 15.453], [-6.737, -2.046, 15.616], [-8.678, 1.63, 15.606], [-4.799, -5.721, 15.59], [-2.9, -4.761, 17.011], [-8.717, -2.979, 16.994], [-6.762, -6.61, 16.959], [-0.963, 0.665, 16.906], [-6.703, 2.496, 16.979], [-4.773, -1.112, 17.016], [-9.633, -5.695, 16.973], [-3.865, 1.587, 17.0], [-1.976, -1.985, 17.048], [-7.705, -0.213, 17.09], [-5.75, -3.875, 17.078], [-3.819, -7.552, 17.026], [-5.78, -8.429, 18.465], [-7.713, 4.305, 18.473], [-5.759, 0.683, 18.512], [-3.848, -2.928, 18.523], [-9.625, -1.153, 18.495], [-7.718, -4.784, 18.453], [-3.86, -7.507, 19.9], [-9.61, -5.707, 19.906], [-3.828, 1.551, 19.984], [-1.925, -2.033, 19.984], [-7.721, -0.197, 19.953], [-5.822, -3.827, 19.916], [-6.754, 2.496, 19.986], [-4.798, -1.12, 20.048], [-2.847, -4.749, 19.977], [-8.656, -2.967, 20.0], [-6.769, -6.608, 19.936], [-1.01, 0.647, 20.009]]}, "structure_relaxed_in_r2scan": {"lattice_angstrom": [[-7.693, 5.44, 0.0], [-3.846, -10.879, 0.0], [-1.98, -3.551, 37.033]], "species": ["Pt", "Pt", "Pt", "Pt", "Pt", "Pt", "Al", "Al", "Al", "Al", "Al", "Al", "Al", "Al", "Al", "Al", "Al", "Al", "Pt", "Pt", "Pt", "Pt", "Pt", "Pt", "Si", "Si", "Si", "Si", "Si", "Si", "Si", "Si", "Si", "Si", "Si", "Si", "Si", "Si", "Si", "Si", "Si", "Si", "Si", "Si", "Si", "Si", "Si", "Si", "Si", "Si", "Si", "Si", "Si", "Si", "Si", "Si", "Si", "Si", "Si", "Si", "Si", "Si", "Si", "Si", "Si", "Si", "Si", "Si", "Si", "Si", "Si", "Si", "Si", "Si", "Si", "Si", "Si", "Si", "Si", "Si", "Si", "Si", "Si", "Si", "Si", "Si", "Si", "Si", "Si", "Si", "Si", "Si", "Si", "Si", "Si", "Si", "Si", "Si", "Si", "Si", "Si", "Si", "Si", "Si", "Si", "Si", "Si", "Si", "Si", "Si", "Si", "Si", "Si", "Si", "Si", "Si", "Si", "Si", "Si", "Si", "Si", "Si", "Si", "Si", "Si", "Si", "Si", "Si", "Si", "Si", "Si", "Si", "Si", "Si", "Si", "Si", "Si", "Si", "Si", "Si", "Si", "Si", "Si", "Si", "Si", "Si", "Si", "Si", "Si", "Si", "Si", "Pt", "Pt", "Pt", "Pt", "Pt", "Pt", "Al", "Al", "Al", "Al", "Al", "Al", "Al", "Al", "Al", "Al", "Al", "Al", "Pt", "Pt", "Pt", "Pt", "Pt", "Pt", "Al", "Al", "Al", "Al", "Al", "Al", "Al", "Al", "Al", "Al", "Al", "Al", "Pt", "Pt", "Pt", "Pt", "Pt", "Pt", "Al", "Al", "Al", "Al", "Al", "Al", "Al", "Al", "Al", "Al", "Al", "Al"], "cartesian_positions_angstrom": [[-2.859, -2.122, -15.659], [-8.616, -0.385, -15.653], [-4.783, 1.535, -15.615], [-6.709, -3.976, -15.557], [-10.513, -5.718, -15.54], [-4.781, -7.578, -15.497], [-0.955, -1.197, -14.269], [-4.802, -3.013, -14.278], [-1.875, -4.0, -14.197], [-8.547, -4.86, -14.124], [-6.743, 0.601, -14.147], [-3.835, -0.271, -14.145], [-5.698, 3.292, -14.091], [-2.775, -6.709, -14.082], [-7.727, -2.146, -14.068], [-6.771, -8.452, -14.047], [-5.847, -5.807, -13.87], [-3.72, -9.345, -13.872], [-3.819, -4.798, -12.816], [-5.765, -1.237, -12.728], [-7.774, 2.46, -12.716], [-1.888, 0.537, -12.723], [-7.74, -6.748, -12.242], [-9.536, -2.85, -12.179], [-9.561, -5.235, -11.868], [-7.786, 4.63, -11.61], [-2.314, -3.155, -11.645], [-3.495, -1.058, -11.593], [-5.828, -8.142, -11.54], [-3.797, -6.91, -11.545], [-4.953, -3.125, -11.534], [-7.746, -1.518, -11.467], [-5.786, 2.837, -11.461], [-7.683, -5.536, -9.935], [-9.599, -3.936, -9.778], [-7.699, -0.033, -9.626], [-5.776, 1.35, -9.63], [-5.738, -4.172, -9.609], [-3.808, 0.049, -9.555], [-1.985, -4.182, -9.567], [-3.848, -5.619, -9.544], [-5.817, -9.38, -9.528], [-3.892, -10.727, -9.491], [-7.723, -6.735, -7.82], [-5.775, -2.762, -7.71], [-9.576, -2.72, -7.72], [-1.92, -2.721, -7.711], [-5.771, 2.738, -7.715], [-7.666, -1.36, -7.684], [-7.695, 4.097, -7.684], [-3.859, -1.385, -7.695], [-5.819, -8.097, -7.605], [-3.84, -6.861, -7.6], [-5.774, -4.092, -5.77], [-5.762, 1.373, -5.78], [-1.909, -4.07, -5.773], [-5.796, -9.53, -5.75], [-9.607, -4.088, -5.79], [-3.86, -0.018, -5.77], [-7.702, -5.45, -5.814], [-0.007, 0.007, -5.762], [-3.829, -5.428, -5.746], [-7.68, 0.008, -5.767], [-3.846, -1.36, -3.846], [-7.693, -6.8, -3.846], [-7.693, 4.08, -3.846], [-3.846, -6.8, -3.846], [-7.693, -1.36, -3.846], [-5.77, -8.159, -3.846], [-5.77, -2.72, -3.846], [-9.616, -2.72, -3.846], [-1.923, -2.72, -3.846], [-5.77, 2.72, -3.846], [-5.77, -9.519, -1.923], [-5.77, -4.08, -1.923], [-9.616, -4.08, -1.923], [-1.923, -4.08, -1.923], [-5.77, 1.36, -1.923], [-3.846, -5.44, -1.923], [-3.846, 0.0, -1.923], [-7.693, 0.0, -1.923], [0.0, 0.0, -1.923], [-7.693, -5.44, -1.923], [-3.846, -6.8, 0.0], [-3.846, -1.36, 0.0], [-7.693, -1.36, 0.0], [-7.693, 4.08, 0.0], [-7.693, -6.8, 0.0], [-1.923, -2.72, 0.0], [-5.77, -8.159, 0.0], [-5.77, 2.72, 0.0], [-9.616, -2.72, 0.0], [-5.77, -2.72, 0.0], [-1.923, -4.08, 1.923], [-5.77, -9.519, 1.923], [-5.77, 1.36, 1.923], [-9.616, -4.08, 1.923], [-5.77, -4.08, 1.923], [0.0, 0.0, 1.923], [-3.846, -5.44, 1.923], [-7.693, -5.44, 1.923], [-7.693, 0.0, 1.923], [-3.846, 0.0, 1.923], [-7.693, 4.08, 3.846], [-3.846, -6.8, 3.846], [-7.693, -6.8, 3.846], [-7.693, -1.36, 3.846], [-3.846, -1.36, 3.846], [-9.616, -2.72, 3.846], [-1.923, -2.72, 3.846], [-5.77, -2.72, 3.846], [-5.77, 2.72, 3.846], [-5.77, -8.159, 3.846], [-9.618, -4.098, 5.766], [-1.928, -4.067, 5.784], [-5.756, -4.074, 5.757], [-5.797, 1.353, 5.747], [-5.76, -9.512, 5.819], [-7.712, -0.005, 5.758], [-0.013, -0.009, 5.82], [-3.849, 0.018, 5.766], [-7.669, -5.434, 5.747], [-3.847, -5.453, 5.784], [-7.654, -6.892, 7.579], [-5.812, 2.81, 7.581], [-7.711, -1.378, 7.67], [-3.866, -6.858, 7.693], [-5.759, -2.698, 7.667], [-1.909, -2.661, 7.692], [-3.842, -1.318, 7.701], [-9.627, -2.761, 7.702], [-7.701, 4.188, 7.856], [-5.765, -8.27, 7.855], [-7.64, 0.13, 9.471], [-5.83, -4.205, 9.466], [-5.76, 1.528, 9.493], [-7.707, -5.609, 9.49], [-3.844, -5.464, 9.59], [-1.935, -4.051, 9.59], [-3.878, 0.095, 9.595], [-9.587, -4.178, 9.597], [-7.713, 5.364, 10.026], [-5.752, -9.448, 10.026], [-4.75, -1.056, 11.451], [-8.72, -3.019, 11.45], [-1.856, -2.594, 11.442], [-3.932, -6.918, 11.441], [-7.355, -0.943, 11.507], [-6.115, -3.14, 11.507], [-5.814, 2.779, 11.509], [-7.638, -6.863, 11.5], [-5.718, -8.207, 12.209], [-7.748, 4.116, 12.208], [-9.63, -1.187, 12.682], [-3.853, -2.89, 12.69], [-7.622, -4.72, 12.755], [-5.846, 0.636, 12.764], [-0.972, 0.674, 13.674], [-9.701, -5.742, 13.775], [-3.749, 1.632, 13.768], [-1.841, -2.006, 14.015], [-3.94, -7.521, 14.016], [-6.66, -6.633, 14.063], [-2.888, -4.759, 14.106], [-6.822, 2.537, 14.068], [-5.704, -3.894, 14.147], [-7.781, -0.184, 14.143], [-8.679, -2.971, 14.192], [-4.794, -1.112, 14.204], [-2.837, -0.163, 15.441], [-10.638, -3.937, 15.433], [-4.811, 3.375, 15.463], [-6.735, -2.038, 15.585], [-8.683, 1.65, 15.616], [-4.794, -5.727, 15.607], [-2.9, -4.754, 17.003], [-8.699, -2.986, 16.972], [-6.758, -6.621, 16.944], [-0.962, 0.662, 16.921], [-6.706, 2.507, 16.959], [-4.78, -1.104, 16.986], [-9.634, -5.704, 16.966], [-3.855, 1.587, 16.993], [-1.981, -1.981, 17.056], [-7.708, -0.221, 17.07], [-5.763, -3.86, 17.066], [-3.825, -7.56, 17.03], [-5.781, -8.433, 18.483], [-7.709, 4.301, 18.491], [-5.764, 0.69, 18.484], [-3.856, -2.909, 18.521], [-9.627, -1.163, 18.476], [-7.716, -4.802, 18.431], [-3.859, -7.506, 19.91], [-9.59, -5.716, 19.905], [-3.844, 1.551, 19.982], [-1.935, -2.035, 19.996], [-7.732, -0.203, 19.933], [-5.81, -3.852, 19.911], [-6.762, 2.476, 20.01], [-4.822, -1.114, 20.052], [-2.866, -4.754, 19.978], [-8.661, -2.978, 19.995], [-6.775, -6.614, 19.963], [-1.021, 0.636, 20.032]]}}, {"contact_face": "(110)", "contact_strains_percent": [6.4, 6.4], "area_angstrom2": 83.7, "formula": "Al42Pt21Si104", "electron_barrier_eV": 0.73, "hole_barrier_eV": 0.39, "interface_energy_J_per_m2": 0.97, "k_mesh": [4, 4, 1], "largest_force_eV_per_angstrom": 0.091, "relaxation_settled": true, "thickest_mixed_layer_angstrom": 0.0, "contact_atoms": 63, "contact_atoms_over_3.6_angstrom_from_the_semiconductors": 45, "structure_from_the_learned_potential": {"lattice_angstrom": [[7.693, 0.0, 0.0], [0.0, 10.879, 0.0], [1.257, 3.597, 38.578]], "species": ["Al", "Al", "Al", "Pt", "Pt", "Al", "Al", "Al", "Pt", "Al", "Al", "Al", "Al", "Al", "Al", "Pt", "Pt", "Pt", "Si", "Si", "Si", "Si", "Si", "Si", "Si", "Si", "Si", "Si", "Si", "Si", "Si", "Si", "Si", "Si", "Si", "Si", "Si", "Si", "Si", "Si", "Si", "Si", "Si", "Si", "Si", "Si", "Si", "Si", "Si", "Si", "Si", "Si", "Si", "Si", "Si", "Si", "Si", "Si", "Si", "Si", "Si", "Si", "Si", "Si", "Si", "Si", "Si", "Si", "Si", "Si", "Si", "Si", "Si", "Si", "Si", "Si", "Si", "Si", "Si", "Si", "Si", "Si", "Si", "Si", "Si", "Si", "Si", "Si", "Si", "Si", "Si", "Si", "Si", "Si", "Si", "Si", "Si", "Si", "Si", "Si", "Si", "Si", "Si", "Si", "Si", "Si", "Si", "Si", "Si", "Si", "Si", "Si", "Si", "Si", "Si", "Si", "Si", "Si", "Si", "Si", "Si", "Si", "Pt", "Pt", "Pt", "Al", "Al", "Al", "Al", "Al", "Al", "Pt", "Al", "Al", "Al", "Pt", "Pt", "Al", "Al", "Al", "Al", "Al", "Al", "Al", "Al", "Al", "Pt", "Pt", "Pt", "Al", "Al", "Al", "Al", "Al", "Al", "Pt", "Pt", "Pt", "Al", "Al", "Al", "Al", "Al", "Al", "Pt", "Pt", "Pt"], "cartesian_positions_angstrom": [[3.632, 10.772, -15.513], [6.039, 1.494, -15.509], [6.224, 7.079, -15.49], [3.558, 2.514, -15.498], [6.109, 9.752, -15.493], [3.441, 5.191, -15.489], [1.052, 3.484, -15.467], [0.919, 8.785, -15.467], [0.985, 6.134, -15.465], [4.576, 8.664, -13.893], [5.087, 3.598, -13.89], [2.123, 1.502, -13.681], [7.545, 10.765, -13.674], [2.363, 6.953, -13.57], [7.295, 5.313, -13.571], [2.327, 9.829, -13.568], [7.343, 2.441, -13.56], [4.827, 6.131, -13.448], [4.036, 4.386, -11.66], [5.611, 7.878, -11.656], [2.083, 2.885, -11.616], [7.557, 9.376, -11.614], [3.717, 9.435, -11.515], [5.925, 2.824, -11.51], [1.809, 8.044, -11.462], [0.138, 4.216, -11.458], [1.937, 1.402, -9.733], [7.696, 10.855, -9.728], [5.784, 1.352, -9.682], [3.847, 0.023, -9.681], [3.873, 5.448, -9.566], [5.764, 6.807, -9.565], [1.938, 6.779, -9.508], [0.006, 5.478, -9.503], [1.909, 2.683, -7.73], [0.028, 9.568, -7.729], [5.77, 2.685, -7.715], [3.859, 9.566, -7.716], [5.788, 8.215, -7.691], [3.842, 4.035, -7.696], [1.944, 8.198, -7.655], [7.686, 4.051, -7.657], [5.771, 6.812, -5.784], [5.774, 1.356, -5.77], [1.931, 6.8, -5.762], [1.926, 1.362, -5.776], [0.006, 0.004, -5.772], [-0.001, 5.444, -5.76], [3.849, 0.008, -5.767], [3.852, 5.431, -5.783], [0.0, 9.519, -3.846], [0.0, 4.08, -3.846], [3.846, 9.519, -3.846], [3.846, 4.08, -3.846], [1.923, 2.72, -3.846], [1.923, 8.159, -3.846], [5.77, 2.72, -3.846], [5.77, 8.159, -3.846], [1.923, 1.36, -1.923], [1.923, 6.8, -1.923], [5.77, 1.36, -1.923], [5.77, 6.8, -1.923], [3.846, 5.44, -1.923], [3.846, 0.0, -1.923], [0.0, 5.44, -1.923], [0.0, 0.0, -1.923], [3.846, 4.08, 0.0], [3.846, 9.519, 0.0], [0.0, 4.08, 0.0], [0.0, 9.519, 0.0], [5.77, 8.159, 0.0], [5.77, 2.72, 0.0], [1.923, 8.159, 0.0], [1.923, 2.72, 0.0], [5.77, 6.8, 1.923], [5.77, 1.36, 1.923], [1.923, 6.8, 1.923], [1.923, 1.36, 1.923], [0.0, 0.0, 1.923], [0.0, 5.44, 1.923], [3.846, 0.0, 1.923], [3.846, 5.44, 1.923], [0.0, 9.519, 3.846], [0.0, 4.08, 3.846], [3.846, 9.519, 3.846], [3.846, 4.08, 3.846], [1.923, 2.72, 3.846], [1.923, 8.159, 3.846], [5.77, 2.72, 3.846], [5.77, 8.159, 3.846], [1.92, 1.351, 5.767], [1.918, 6.806, 5.781], [5.764, 1.356, 5.773], [5.77, 6.795, 5.76], [3.839, 5.438, 5.762], [3.844, -0.001, 5.774], [-0.002, 5.426, 5.784], [-0.005, 0.004, 5.768], [3.826, 4.04, 7.655], [5.777, 8.19, 7.656], [7.674, 4.023, 7.692], [1.928, 8.205, 7.691], [0.0, 9.556, 7.714], [1.91, 2.674, 7.715], [3.86, 9.557, 7.728], [5.742, 2.671, 7.73], [3.834, 5.466, 9.5], [5.767, 6.765, 9.505], [1.896, 6.789, 9.56], [0.006, 5.431, 9.564], [7.674, 0.006, 9.682], [1.919, 1.335, 9.678], [3.829, 10.838, 9.731], [5.764, 1.385, 9.731], [3.961, 4.199, 11.452], [5.624, 8.023, 11.462], [2.06, 2.803, 11.506], [7.538, 9.41, 11.512], [3.677, 9.353, 11.611], [5.905, 2.868, 11.613], [1.734, 7.851, 11.652], [0.168, 4.365, 11.657], [0.958, 6.111, 13.444], [3.473, 2.42, 13.557], [6.156, 9.801, 13.567], [3.423, 5.284, 13.57], [6.186, 6.937, 13.572], [3.676, 10.74, 13.668], [5.946, 1.474, 13.672], [1.217, 3.575, 13.887], [0.713, 8.642, 13.898], [4.806, 6.108, 15.465], [4.74, 8.759, 15.463], [4.875, 3.456, 15.466], [7.26, 5.162, 15.484], [2.243, 9.731, 15.499], [7.381, 2.491, 15.493], [2.354, 7.049, 15.49], [2.172, 1.473, 15.507], [7.458, 10.753, 15.511], [6.193, 7.091, 17.395], [1.096, 3.485, 17.407], [3.672, 10.728, 17.393], [0.82, 8.719, 17.394], [3.421, 5.121, 17.397], [5.963, 1.501, 17.397], [0.96, 6.104, 17.438], [3.532, 2.49, 17.445], [6.09, 9.729, 17.437], [2.39, 7.115, 19.287], [4.954, 3.495, 19.296], [7.518, 10.738, 19.282], [4.665, 8.725, 19.286], [7.227, 5.099, 19.293], [2.1, 1.464, 19.282], [4.81, 6.109, 19.315], [7.374, 2.479, 19.29], [2.244, 9.729, 19.258], [6.233, 7.119, 21.18], [1.092, 3.46, 21.178], [3.628, 10.714, 21.179], [0.86, 8.749, 21.179], [3.386, 5.114, 21.184], [5.958, 1.473, 21.17], [0.965, 6.11, 21.138], [3.522, 2.47, 21.136], [6.092, 9.734, 21.139]]}, "structure_relaxed_in_r2scan": {"lattice_angstrom": [[7.693, 0.0, 0.0], [0.0, 10.879, 0.0], [1.256, 3.605, 38.585]], "species": ["Al", "Al", "Al", "Pt", "Pt", "Al", "Al", "Al", "Pt", "Al", "Al", "Al", "Al", "Al", "Al", "Pt", "Pt", "Pt", "Si", "Si", "Si", "Si", "Si", "Si", "Si", "Si", "Si", "Si", "Si", "Si", "Si", "Si", "Si", "Si", "Si", "Si", "Si", "Si", "Si", "Si", "Si", "Si", "Si", "Si", "Si", "Si", "Si", "Si", "Si", "Si", "Si", "Si", "Si", "Si", "Si", "Si", "Si", "Si", "Si", "Si", "Si", "Si", "Si", "Si", "Si", "Si", "Si", "Si", "Si", "Si", "Si", "Si", "Si", "Si", "Si", "Si", "Si", "Si", "Si", "Si", "Si", "Si", "Si", "Si", "Si", "Si", "Si", "Si", "Si", "Si", "Si", "Si", "Si", "Si", "Si", "Si", "Si", "Si", "Si", "Si", "Si", "Si", "Si", "Si", "Si", "Si", "Si", "Si", "Si", "Si", "Si", "Si", "Si", "Si", "Si", "Si", "Si", "Si", "Si", "Si", "Si", "Si", "Pt", "Pt", "Pt", "Al", "Al", "Al", "Al", "Al", "Al", "Pt", "Al", "Al", "Al", "Pt", "Pt", "Al", "Al", "Al", "Al", "Al", "Al", "Al", "Al", "Al", "Pt", "Pt", "Pt", "Al", "Al", "Al", "Al", "Al", "Al", "Pt", "Pt", "Pt", "Al", "Al", "Al", "Al", "Al", "Al", "Pt", "Pt", "Pt"], "cartesian_positions_angstrom": [[3.632, 10.783, -15.494], [6.023, 1.461, -15.497], [6.226, 7.076, -15.466], [3.562, 2.518, -15.534], [6.092, 9.741, -15.503], [3.434, 5.198, -15.481], [1.068, 3.52, -15.454], [0.889, 8.765, -15.458], [0.988, 6.14, -15.449], [4.564, 8.649, -13.896], [5.085, 3.613, -13.914], [2.104, 1.508, -13.693], [7.543, 10.761, -13.668], [2.36, 6.919, -13.528], [7.295, 5.325, -13.543], [2.339, 9.83, -13.588], [7.306, 2.442, -13.598], [4.825, 6.13, -13.435], [4.079, 4.399, -11.632], [5.567, 7.858, -11.626], [2.156, 2.894, -11.613], [7.486, 9.364, -11.604], [3.696, 9.429, -11.515], [5.946, 2.819, -11.523], [1.764, 8.069, -11.46], [0.182, 4.187, -11.464], [1.942, 1.396, -9.746], [7.692, 10.857, -9.74], [5.782, 1.352, -9.695], [3.85, 0.021, -9.693], [3.873, 5.446, -9.545], [5.757, 6.798, -9.545], [1.932, 6.78, -9.52], [0.007, 5.466, -9.518], [1.906, 2.674, -7.735], [0.028, 9.573, -7.733], [5.767, 2.684, -7.725], [3.859, 9.562, -7.726], [5.792, 8.218, -7.69], [3.834, 4.029, -7.688], [1.942, 8.199, -7.666], [7.684, 4.046, -7.666], [5.773, 6.812, -5.784], [5.773, 1.358, -5.775], [1.929, 6.803, -5.768], [1.924, 1.359, -5.777], [0.005, 0.004, -5.775], [0.0, 5.44, -5.767], [3.849, 0.005, -5.774], [3.85, 5.432, -5.782], [0.0, 9.519, -3.846], [0.0, 4.08, -3.846], [3.846, 9.519, -3.846], [3.846, 4.08, -3.846], [1.923, 2.72, -3.846], [1.923, 8.159, -3.846], [5.77, 2.72, -3.846], [5.77, 8.159, -3.846], [1.923, 1.36, -1.923], [1.923, 6.8, -1.923], [5.77, 1.36, -1.923], [5.77, 6.8, -1.923], [3.846, 5.44, -1.923], [3.846, 0.0, -1.923], [0.0, 5.44, -1.923], [0.0, 0.0, -1.923], [3.846, 4.08, 0.0], [3.846, 9.519, 0.0], [0.0, 4.08, 0.0], [0.0, 9.519, 0.0], [5.77, 8.159, 0.0], [5.77, 2.72, 0.0], [1.923, 8.159, 0.0], [1.923, 2.72, 0.0], [5.77, 6.8, 1.923], [5.77, 1.36, 1.923], [1.923, 6.8, 1.923], [1.923, 1.36, 1.923], [0.0, 0.0, 1.923], [0.0, 5.44, 1.923], [3.846, 0.0, 1.923], [3.846, 5.44, 1.923], [0.0, 9.519, 3.846], [0.0, 4.08, 3.846], [3.846, 9.519, 3.846], [3.846, 4.08, 3.846], [1.923, 2.72, 3.846], [1.923, 8.159, 3.846], [5.77, 2.72, 3.846], [5.77, 8.159, 3.846], [1.922, 1.356, 5.775], [1.921, 6.809, 5.782], [5.765, 1.357, 5.775], [5.771, 6.8, 5.767], [3.842, 5.439, 5.766], [3.846, 0.002, 5.776], [-0.002, 5.429, 5.782], [-0.002, 0.004, 5.774], [3.83, 4.042, 7.664], [5.78, 8.195, 7.665], [7.672, 4.024, 7.688], [1.937, 8.213, 7.687], [0.004, 9.557, 7.724], [1.912, 2.679, 7.726], [3.866, 9.568, 7.734], [5.744, 2.668, 7.733], [3.843, 5.461, 9.518], [5.767, 6.777, 9.518], [1.899, 6.792, 9.541], [0.015, 5.441, 9.544], [7.683, 0.007, 9.696], [1.921, 1.338, 9.689], [3.83, 10.843, 9.746], [5.774, 1.381, 9.738], [4.012, 4.17, 11.456], [5.59, 8.052, 11.466], [2.081, 2.808, 11.51], [7.522, 9.418, 11.524], [3.615, 9.344, 11.612], [5.982, 2.875, 11.601], [1.696, 7.84, 11.627], [0.21, 4.382, 11.626], [0.963, 6.107, 13.433], [3.456, 2.413, 13.578], [6.183, 9.8, 13.604], [3.428, 5.322, 13.526], [6.187, 6.918, 13.541], [3.689, 10.731, 13.688], [5.943, 1.478, 13.667], [1.227, 3.588, 13.892], [0.706, 8.623, 13.914], [4.803, 6.097, 15.446], [4.722, 8.717, 15.452], [4.902, 3.472, 15.454], [7.258, 5.162, 15.464], [2.233, 9.722, 15.532], [7.395, 2.498, 15.5], [2.357, 7.04, 15.478], [2.168, 1.46, 15.489], [7.47, 10.782, 15.496], [6.158, 7.063, 17.414], [1.11, 3.494, 17.416], [3.699, 10.76, 17.378], [0.783, 8.682, 17.386], [3.447, 5.142, 17.421], [5.97, 1.495, 17.39], [0.955, 6.093, 17.422], [3.539, 2.512, 17.422], [6.086, 9.712, 17.397], [2.377, 7.11, 19.302], [4.94, 3.492, 19.309], [7.505, 10.73, 19.265], [4.676, 8.732, 19.278], [7.238, 5.11, 19.316], [2.111, 1.47, 19.276], [4.81, 6.108, 19.394], [7.372, 2.48, 19.293], [2.242, 9.733, 19.186], [6.268, 7.159, 21.196], [1.082, 3.47, 21.193], [3.602, 10.698, 21.161], [0.893, 8.778, 21.166], [3.353, 5.084, 21.203], [5.94, 1.466, 21.167], [0.965, 6.13, 21.181], [3.512, 2.45, 21.164], [6.095, 9.748, 21.161]]}}], "notes_on_the_results": {"notes": ["the chemical potentials given are in the middle of the range that the two crystals allow; the search could add or remove atoms at those, as if from a reservoir, and the interface energy includes what that gained; had the two crystals been their only source, with pure elements left over, the same cells would give about 1.3 J/m², or less if those elements reacted in turn"]}, "run_times": ["structure search with the learned potential PET-MAD, 3 runs (164 to 205 atoms): 474 to 857 s each on 16 vCPUs (AMD EPYC, Intel Xeon).", "r²SCAN relaxation in our DFT code, 2 runs (167 to 205 atoms): 107 to 166 s each on 16 vCPUs (AMD EPYC, Intel Xeon).", "r²SCAN single point in our DFT code (205 atoms): 1,192 s on 16 vCPUs (Intel Xeon).", "r²SCAN single point in our DFT code (167 atoms): 186 s on 16 vCPUs (Intel Xeon)."]}